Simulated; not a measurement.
{"material": "amorphous Al₆₉Y₃₁ oxide", "nominal_atomic_percent": {"Al": 27.6, "O": 60.0, "Y": 12.4}, "how_its_cells_were_made": "The learned potential PET-MAD-S 1.6 cooled 6 melts of about 100 atoms (starting temperature 3200 to 4100 K) at 70 to 89 K/ps, with its pressure corrected to DFT's, to 45% of their starting temperature, and then to 300 K in a few ps. VASP, in r²SCAN+rVV10 without spin, then relaxed each glass's atoms and volume at 0 K. Springs kept the hot anions from pairing. So fast a quench leaves more disorder than a real glass has, and the composition may really crystallise or unmix.", "cells": 6, "density": {"method": "The volume that VASP's r²SCAN+rVV10 gave after the learned potential's quench.", "known_error": "It was 4% from the measured density (root mean square) in 45 oxide glasses and dense films.", "g_per_cm3": 3.84}, "thermal_conductivity": {"method": "Calculated by the harmonic theory of Allen and Feldman, in r²SCAN+rVV10 without spin, by our plane-wave PAW DFT code. That relaxed each cell's atoms again at its volume, to 0.003 eV/Å, and found its force constants by perturbation theory, at 500 eV and Γ. They were interpolated to 4×4×4 wavevectors, with the long-ranged forces of the Born charges. A mode's diffusivity sums its couplings to the others by the heat flux, and we gave that sum's delta function a Gaussian's standard deviation of 1.3 to 1.4 meV, which is four spacings of the lower half of the modes. The modes have Bose–Einstein statistics, and the structure is frozen at every temperature. Anharmonicity, the long free paths of sound waves, any electrons' heat and a film's interfaces are left out.", "known_error": "It usually reads low, and it failed its check on films. For about 55 bulk oxide glasses at room temperature, it gave a median 0.8 of the measured value, and 0.65 to 1.1 for eight in ten. About a quarter of those were measured as diffusivities, which we multiplied by our own heat capacities. For 19 oxide and nitride films the median was 0.8 too, but that range was 0.5 to 1.6, and it predicted the changes between one laboratory's films no better than assuming none. In–Zn and In–Ga–Zn oxides read 0.45 to 0.75, and no oxide of Hf or Zr could be checked. Other temperatures are nearly unchecked, and the cold values can be much lower still, as Si₃N₄'s was at 100 K.", "numerical_tests": "In tests on three to fourteen oxide cells each, other k-points, a higher cutoff or HSE06 moved the value at 300 K by under 2%. Twice the atoms moved Al₂O₃'s by 2%, and SiO₂'s by −1 ± 8%. VASP's force constants, with our own sum, agreed within 3% in two cells.", "at_300_k_w_per_m_k": 1.08, "its_standard_error_over_the_cells": 0.01, "by_cell_at_300_k_w_per_m_k": {"1": 1.07, "2": 1.08, "3": 1.09, "4": 1.12, "5": 1.06, "6": 1.04}, "thermal_diffusivity_at_300_k_mm2_per_s": 0.457, "by_temperature_w_per_m_k": {"100 K": 0.475, "150 K": 0.7, "200 K": 0.866, "250 K": 0.988, "300 K": 1.08, "400 K": 1.19, "500 K": 1.26, "600 K": 1.3}}, "minimum_thermal_conductivity": {"method": "Cahill and Pohl's formula, for comparison, with the speeds of sound from Voigt's averages of VASP's r²SCAN+rVV10 elastic constants. For those a learned potential proposed how the ions follow a strain.", "known_error": "For about 75 oxides and nitrides, the value at 300 K was a median 1.0 times the measured one, and 0.7 to 1.6 for eight in ten. Such cells' Young's moduli average about a fifth under the measured ones, so the speeds are probably a tenth low.", "longitudinal_and_transverse_speeds_km_per_s": [6.47, 3.44], "at_300_k_w_per_m_k": 1.2, "at_high_temperature_w_per_m_k": 1.4}, "thermodynamics": {"method": "Our harmonic sums over the same r²SCAN+rVV10 modes of our DFT code, at constant volume.", "known_error": "They weren't checked against measurements. They leave out anharmonicity, expansion, the glass transition and the configurational entropy.", "heat_capacity_j_per_g_k": {"100 K": 0.213, "150 K": 0.345, "200 K": 0.457, "250 K": 0.545, "300 K": 0.614, "400 K": 0.707, "500 K": 0.762, "600 K": 0.796}, "vibrational_entropy_at_300_k_j_per_k_and_mole_of_atoms": 16.0, "zero_point_energy_mev_per_atom": 81.5}, "vibrations": {"method": "Our sums over the same harmonic r²SCAN+rVV10 modes and Allen–Feldman diffusivities of our DFT code, with the cells pooled. A participation ratio is 1 where all atoms share a mode's energy equally.", "known_error": "They weren't checked against measurements. In four cells of various glasses, VASP's wavenumbers agreed within about 5 cm⁻¹ (root mean square). So small a cell describes the lowest band poorly, and overstates a localised mode's participation ratio.", "columns": ["per cent of the modes", "their mean diffusivity in mm²/s", "per cent of the conductivity at 300 K", "their mean participation ratio at Γ", "per cent of the infrared intensity at Γ, by the Born charges of every cell"], "by_wavenumber_per_cm": {"0 to 100": [5.1, 0.841, 13.4, 0.21, 1.2], "100 to 200": [14.4, 0.564, 24.6, 0.33, 4.4], "200 to 300": [15.3, 0.491, 21.2, 0.47, 7.6], "300 to 400": [14.7, 0.433, 16.0, 0.47, 11.9], "400 to 500": [12.4, 0.387, 10.6, 0.42, 14.9], "500 to 600": [10.2, 0.315, 5.9, 0.36, 13.9], "600 to 700": [9.8, 0.279, 4.1, 0.29, 16.5], "700 to 800": [8.6, 0.228, 2.3, 0.24, 15.4], "800 to 900": [7.0, 0.228, 1.5, 0.18, 10.8], "900 to 1000": [2.5, 0.171, 0.3, 0.08, 3.2], "1000 to 1100": [0.1, 0.066, 0.0, 0.02, 0.2]}}, "dielectric_response": {"method": "Perturbation theory in r²SCAN+rVV10 by our DFT code, on a shifted 2×2×2 mesh, with the ions' part from the harmonic modes at Γ. One soft mode can dominate that part in a cell, so these are medians over every cell.", "known_error": "These weren't themselves checked against measurements. In 356 oxide cells both constants were a median 2% above those of a method in VASP, whose static constant erred by about 25% against measured oxides. That one was 1.6 to 1.8 times too high for five of nine films with much La or Zr, and only 0.4 to 0.6 of the four highest measured constants, those of Nb₂O₅, SrTa₂O₆, LaLuO₃ and a bismuth borate.", "electronic_dielectric_constant": 3.14, "static_dielectric_constant": 12.5, "mean_born_charges_e": {"Al": 2.71, "O": -1.99, "Y": 3.62}}, "run_times": ["r²SCAN+rVV10 relaxation, perturbation theory with a field and Allen–Feldman sums in our DFT code, 6 runs (100 atoms): 373 to 432 s each on 16 vCPUs (AMD EPYC)."]}